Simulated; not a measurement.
{"material": "amorphous Al₅₄Si₄₆ oxide", "nominal_atomic_percent": {"Al": 19.78, "O": 63.37, "Si": 16.85}, "how_its_cells_were_made": "The learned potential PET-MAD-S 1.6 cooled 6 melts of about 101 atoms (starting temperature 3800 to 4200 K) at 84 to 92 K/ps, with its pressure corrected to DFT's, to 45% of their starting temperature, and then to 300 K in a few ps. VASP, in r²SCAN+rVV10 without spin, then relaxed each glass's atoms and volume at 0 K. Springs kept the hot anions from pairing. So fast a quench leaves more disorder than a real glass has, and the composition may really crystallise or unmix.", "cell": "Number 5 of 6. One cell's values scatter about the glass's.", "atoms_in_the_cell": {"Al": 20, "O": 64, "Si": 17}, "structure": {"method": "A learned potential's quench, last relaxed in r²SCAN+rVV10 by our DFT code.", "cubic_cell_side_angstrom": 10.975, "positions_angstrom": {"Al": [[7.24, 4.34, 2.97], [8.55, 7.61, 3.14], [9.51, 0.9, 6.2], [0.35, 9.49, 6.22], [3.23, 0.88, 2.73], [8.12, 1.69, 8.6], [8.7, 0.69, 0.5], [0.64, 6.03, 6.4], [3.63, 8.71, 3.82], [2.47, 6.02, 3.37], [6.35, 0.63, 6.45], [10.12, 3.17, 7.38], [1.4, 2.39, 9.87], [1.15, 10.33, 2.56], [1.35, 5.01, 8.86], [10.03, 3.61, 4.64], [7.12, 2.11, 4.39], [8.84, 9.09, 7.05], [7.16, 3.44, 10.84], [8.88, 5.72, 1.4]], "O": [[4.56, 0.99, 1.69], [3.6, 9.81, 8.06], [2.96, 3.21, 9.54], [8.27, 2.05, 10.32], [10.2, 7.23, 3.54], [7.81, 4.31, 1.24], [8.3, 3.48, 4.22], [5.49, 2.94, 10.78], [8.24, 3.35, 7.76], [6.11, 7.8, 7.92], [7.92, 1.18, 5.63], [1.6, 10.59, 6.51], [1.86, 7.68, 3.28], [7.11, 0.55, 1.11], [0.89, 3.1, 0.63], [8.75, 7.56, 1.31], [5.76, 4.88, 3.69], [1.22, 8.87, 9.56], [8.12, 5.92, 3.02], [9.7, 1.36, 7.9], [5.25, 9.13, 3.41], [10.49, 5.31, 1.1], [3.16, 3.07, 6.27], [9.87, 7.67, 10.02], [9.95, 1.38, 1.53], [2.83, 10.17, 3.06], [5.69, 2.19, 5.53], [6.51, 2.61, 2.74], [6.87, 5.43, 7.07], [6.48, 0.41, 3.6], [0.41, 6.51, 8.23], [3.16, 10.2, 10.62], [6.43, 9.99, 5.76], [1.92, 5.29, 4.92], [5.42, 3.51, 8.26], [7.3, 4.73, 9.66], [4.38, 5.35, 5.85], [7.91, 9.67, 8.34], [1.11, 0.69, 10.01], [6.15, 7.11, 5.27], [7.87, 9.05, 3.69], [3.47, 1.95, 4.02], [1.59, 5.44, 10.48], [2.13, 5.23, 7.3], [0.87, 9.79, 0.97], [1.43, 1.15, 2.36], [4.1, 0.52, 6.22], [5.58, 9.81, 9.68], [10.92, 3.28, 3.16], [0.63, 7.72, 5.66], [7.32, 8.08, 10.29], [9.1, 10.02, 0.07], [10.5, 8.84, 7.71], [4.28, 1.14, 9.19], [3.37, 8.95, 5.53], [0.4, 3.47, 8.7], [9.71, 10.19, 5.94], [8.37, 7.55, 6.49], [0.34, 9.65, 3.98], [6.68, 1.0, 8.06], [4.03, 6.8, 3.71], [10.44, 4.71, 6.13], [10.43, 2.31, 5.76], [2.05, 5.05, 2.05]], "Si": [[4.56, 2.72, 9.47], [8.76, 8.47, 10.92], [1.01, 4.84, 0.86], [6.88, 7.0, 6.72], [6.69, 8.87, 9.02], [0.22, 2.25, 1.97], [6.9, 4.29, 8.18], [1.53, 10.17, 10.53], [0.05, 7.96, 8.96], [4.07, 1.98, 5.47], [3.16, 10.16, 6.55], [0.47, 8.03, 4.02], [6.5, 9.77, 4.15], [4.18, 10.53, 9.4], [5.17, 6.02, 4.59], [6.08, 1.13, 2.12], [2.98, 4.65, 6.06]]}}, "density": {"method": "The volume that VASP's r²SCAN+rVV10 gave after the learned potential's quench.", "known_error": "It was 4% from the measured density (root mean square) in 45 oxide glasses and dense films.", "g_per_cm3": 2.56}, "thermal_conductivity": {"method": "Calculated by the harmonic theory of Allen and Feldman, in r²SCAN+rVV10 without spin, by our plane-wave PAW DFT code. That relaxed the cell's atoms again at its volume, to 0.003 eV/Å, and found its force constants by perturbation theory, at 500 eV and Γ. They were interpolated to 4×4×4 wavevectors, with the long-ranged forces of the Born charges. A mode's diffusivity sums its couplings to the others by the heat flux, and we gave that sum's delta function a Gaussian's standard deviation of 1.5 meV, which is four spacings of the lower half of the modes. The modes have Bose–Einstein statistics, and the structure is frozen at every temperature. Anharmonicity, the long free paths of sound waves, any electrons' heat and a film's interfaces are left out.", "known_error": "It usually reads low, and it failed its check on films. For about 55 bulk oxide glasses at room temperature, it gave a median 0.8 of the measured value, and 0.65 to 1.1 for eight in ten. About a quarter of those were measured as diffusivities, which we multiplied by our own heat capacities. For 19 oxide and nitride films the median was 0.8 too, but that range was 0.5 to 1.6, and it predicted the changes between one laboratory's films no better than assuming none. In–Zn and In–Ga–Zn oxides read 0.45 to 0.75, and no oxide of Hf or Zr could be checked. Other temperatures are nearly unchecked, and the cold values can be much lower still, as Si₃N₄'s was at 100 K.", "cautions": ["Some of these results are doubtful; see the notes after them."], "at_300_k_w_per_m_k": 1.05, "along_x_y_and_z_at_300_k_w_per_m_k": [1.06, 1.12, 0.965], "by_temperature_w_per_m_k": {"100 K": 0.482, "150 K": 0.695, "200 K": 0.849, "250 K": 0.962, "300 K": 1.05, "400 K": 1.16, "500 K": 1.22, "600 K": 1.27}, "notes_on_the_results": {"cautions": ["In this cell, some interpolated modes away from Γ are imaginary, and are left out."]}}, "dielectric_response": {"method": "Perturbation theory in r²SCAN+rVV10 by our DFT code, on a shifted 2×2×2 mesh, with the ions' part from the harmonic modes at Γ. One soft mode can dominate that part in a cell.", "known_error": "These weren't themselves checked against measurements. In 356 oxide cells both constants were a median 2% above those of a method in VASP, whose static constant erred by about 25% against measured oxides. That one was 1.6 to 1.8 times too high for five of nine films with much La or Zr, and only 0.4 to 0.6 of the four highest measured constants, those of Nb₂O₅, SrTa₂O₆, LaLuO₃ and a bismuth borate.", "electronic_dielectric_constant": 2.4, "static_dielectric_constant": 6.39, "mean_born_charges_e": {"Al": 2.69, "O": -1.68, "Si": 3.16}}, "run_times": ["r²SCAN+rVV10 relaxation, perturbation theory with a field and Allen–Feldman sums in our DFT code (101 atoms): 349 s on 16 vCPUs (AMD EPYC)."]}